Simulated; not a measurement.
{"formula": "ZrTeSeS", "space_group": "P2_1/m", "property": "surface energy and work function", "of": {"face": "(0 0 1)", "termination": "Te, with Se at 0.52 Å beneath it as cut"}, "method": {"name": "r²SCAN+rVV10 on a slab", "program": "dft", "known_error": "In our r²SCAN tests, work functions were 0.2 eV too low on average and up to 0.7 (37 faces of 16 crystals), and five elements' mean surface energies within 21% of measurement; compounds' are untested."}, "notes": ["The surface stress is rough: in our test on one face of a metal, it went from 0.8 to 1.9 N/m with the mesh and the thickness.", "Layers, chains or molecules can stay where the learned potential left them, with forces under the limit, so the outer atoms' moves are unsure.", "The cut breaks no bond between nearest neighbours.", "The slab is bare and stoichiometric. A learned potential (PET-OMat) chose its cut and starting positions, from which r²SCAN+rVV10 relaxed it. A reconstruction may have been missed, and no other thickness was tried.", "The values leave out spin–orbit coupling."], "caution": "The crystal's structure or ground state is in some doubt; see the notes after the results.", "values": {"surface_energy_J_per_m2": 0.18, "cleavage_energy_meV_per_A2": 22.6, "work_function_eV": 5.01, "tensile_surface_stress_averaged_over_directions_N_per_m": 0.1, "outer_atoms_move_out_from_slab_middle_A": {"Te": 0.01}}, "structure": {"cell": {"a": 5.348, "b": 3.793, "c": 10.307, "beta": 110.14}, "sites": [["Zr", "2e", 0.1514, 0.25, 0.3605], ["Te", "2e", 0.2103, 0.25, 0.8473], ["Se", "2e", 0.7045, 0.25, 0.7935], ["S", "2e", 0.725, 0.25, 0.455]], "relaxed_in": "r²SCAN+rVV10", "starting_structure": "a calculated one from the Open Quantum Materials Database", "slab": {"atoms": 16, "thickness_A": 19.4, "surface_cell": {"a": 3.79, "b": 5.35, "gamma": 90.0}}}, "ground_state": {"method": "r²SCAN+rVV10", "program": "dft", "energy_above_hull_meV_per_atom": 53, "magnetic_order": "none"}, "notes_on_the_results": {"notes": ["The remaining notes are on the crystal's structure and ground state.", "The crystal's relaxation moved far from the starting structure.", "The ground state's bands, in r²SCAN+rVV10, touch or overlap only slightly, and that functional can close a real gap."]}, "run_times": {"this_property": ["The learned potential PET-OMat, first guess at the structure, which DFT may not use (8 atoms): 9 s on 4 vCPUs (AMD EPYC).", "The learned potential PET-OMat, screening and relaxations of candidate slabs, 3 runs (at most 112 atoms): from 44 s (1 face) to 2.6 min (13 faces) on 16 vCPUs (AMD EPYC), summing to 4.3 min.", "r²SCAN+rVV10 relaxation in a fixed cell, 4 runs (cell with vacuum): from 20 s (16 atoms, 70 k-points, 4 steps) to 87 s (24 atoms, 40 k-points, 7 steps) on 16 vCPUs (Intel Xeon), summing to 4.0 min.", "r²SCAN+rVV10 single point, 7 runs: from 11 s (8 atoms, 1,170 k-points) to 63 s (24 atoms, 90 k-points, cell with vacuum) on 16 vCPUs, summing to 3.3 min.", "r²SCAN+rVV10 single point with band energies, 4 runs (cell with vacuum): from 13 s (16 atoms, 165 k-points, bands at 33 k-points) to 69 s (24 atoms, 90 k-points, bands at 21 k-points) on 16 vCPUs, summing to 2.4 min.", "Together these used 3.7 vCPU-hours.", "These runs were for 4 cuts of its faces together."]}}